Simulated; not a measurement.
{"stack_from_the_bottom_up": "Si-terminated CoSi2(111) | about 3 Cl atoms per nm² | Si-terminated CoSi2(111)", "subject": "The electrical resistance and the adhesion of a join that holds foreign atoms, such as an etch, a precursor or the air leaves, as at the floor of a via in a chip's wiring.", "series": ["Conductors on both sides of about 3 Cl atoms per nm² (what changes is the conductor)", "Cl between two crystals of Si-terminated CoSi2(111) (what changes is its amount)", "About 3 foreign atoms per nm² between two crystals of Si-terminated CoSi2(111) (what changes is their element)"], "method": {"structure": "Plane-wave PAW r²SCAN in our DFT code, at 0 K, with a smooth cutoff centred on 510 eV and no spin–orbit coupling. The slab has 119 atoms and 61 Å², with vacuum beyond it and a dipole correction. Its crystals share one plane lattice, at which each bulk was relaxed along the normal. Each lead's outer planes keep that bulk's spacing, and the upper ones move as one block. The rest was relaxed with 14 k-points in the plane and 0.2 eV of Gaussian smearing, without spin.", "search": "The learned potentials PET-MAD-XS and PET-MAD proposed forms, in 2,340 relaxations and short anneals. Those varied each crystal's translation and twin, the foreign atoms' places, those of a compound's unlike atoms, and the number of each lead's atoms at its face (by whole formula units), which come from or go to its bulk. The first, independent searches ended 0.06, 0.16, 0.18 and 0.19 J/m² over PET-MAD's lowest, and others went on from their forms, so a lower one may well exist. r²SCAN relaxed 13 forms, and the lowest that kept both leads' crystals whole is given. The faces, their orientation and the repeat were chosen, and the foreign atoms were kept at the join and from forming a gas's molecules, so their loss wasn't tried.", "resistance": "Landauer transmission at zero bias between two semi-infinite perfect crystals, from plane-wave PAW DFT in our DFT code, in r²SCAN, PBEsol and LAK (the meta-GGA of Lebeda, Aschebrock and Kümmel), all on one structure. The junction's potential comes from a slab of 209 atoms, with about 15 Å or more of each crystal, k-points that span 38 Å or more, a Gaussian smearing of 0.1 eV and no search for lower electronic states. Each crystal's potential comes from a bulk run of its own. The plane waves fade out smoothly around 510 eV in r²SCAN, 390 eV in PBEsol and 570 eV in LAK. The conductance per area, G, is averaged over the electrons' energies at 300 K, with the atoms at rest, and is summed over 82 inequivalent k-points in r²SCAN, on a fixed mesh of 16×10. With G₁ and G₂ the perfect crystals' ballistic conductances, the specific resistance is 1/G − (1/G₁ + 1/G₂)/2, a formula that takes the arriving electrons' directions to be randomised. 1 fΩ m² is 10⁻¹⁵ Ω m².", "adhesion": "The work of separation is the least that was found for a cut at the join, with the foreign atoms free to take any place on either face, so a fast crack may need more. The leads' atoms only relax after each such move, though that can rebuild a face. None comes from or goes to the bulk on parting, so the faces keep any vacancies of the join. The potentials relaxed 869 partings, and r²SCAN their best 6. Those came from two independent searches, whose works agreed within 0.01 J/m². They tried other places for the foreign atoms only in cuts that ran among them or within about a plane of the nearest, though then from any depth, and only relaxed the other cuts. Each half keeps the stack's plane lattice, and was shaken and relaxed by r²SCAN, with no other search for reconstructions. The energies are single points with 28 k-points and 0.15 eV of smearing, extrapolated to none, each with a search for lower electronic states, which tries other magnetic orders in r²SCAN only. PBEsol and RPBE use r²SCAN's structures, scaled evenly to their own mean volume of the two leads."}, "checks_and_errors": {"resistance": "This method missed its lab check. On sharp joins of 27 pairs of elemental metals, the main method differed from the resistances measured in cold, mostly sputtered multilayers by a factor of 1.8 on average, with 16 too high, and several off by over threefold. A magnet counted by a quarter of the sum of its two spins' resistances. Without the 4 pairs that mix most in those samples the mean factor was 1.6. Where two pairs' measurements differ by over 75%, it ordered them rightly 83% of the time. Through a layer of h-BN it was many orders of magnitude under the one measurement, whose transferred sheet may not have been in clean contact. We found no usable measurement for a conducting liner, a residue or a compound's join. As a second code, SIESTA with TBtrans repeated 88 of our smaller junctions in PBEsol, on the same structures and by the same formula. Of those, 53 had a liner or residue, and 81 were drawn at random. It gave no result on 2 more. It hadn't finished 2 more. Our DFT code's whole resistance differed from SIESTA's by a median 1.9%, and by at most 17%.", "adhesion": "Works of adhesion missed our lab check, on 12 similar pairs, nearly all with Cu. Clean cells at 0 K differed from the measurements, most of which were made hot, by 99% of their size on average (10 too high).", "our_tests_of_these_stacks": "In 12 stacks, longer leads with refined k-points moved the resistance by under 4%, but by 9% through graphene. In eight, denser k-points moved the work by under 1%. The structure is far less sure. Nearly tied forms have differed twofold in resistance. In ten such joins a repeat of 1.6 to 2 times the area, with nearly the same amount, changed the resistance by a median 11% and by up to 33%. It changed the work by a median 11% and by up to 43%, except that the weakest join's doubled. Those changes include any misses of the searches. In 12 drawn at random, a search of twice the effort from another seed ended over 0.01 J/m² lower twice and higher twice, by up to 0.09 J/m² (about 4% of a typical work). ", "limits": "A join with foreign atoms is in the lowest form that was found with the conductors' faces free to rearrange, and not as a process would leave it. Leads of one conductor are aligned or twinned, so their clean join has no ordinary grain boundary and little or no resistance, whereas two conductors' has its own. The repeat is too small for wide islands. Semilocal functionals can make an oxide or a halide conduct too well."}, "layers_in_r²SCAN": {"lower CoSi2": {"crystal": "fluorite", "surface_cells": 5, "principal_strains_in_the_plane_percent": [0.0, 0.0], "strain_along_the_normal_percent": 0.0}, "Cl": {"atoms": {"Cl": 2}, "atoms_per_nm2": 3.3, "range_of_their_heights_A": 1.97}, "upper CoSi2": {"crystal": "fluorite", "surface_cells": 5, "principal_strains_in_the_plane_percent": [0.0, 0.0], "strain_along_the_normal_percent": 0.0, "least_angle_between_its_closest_rows_and_those_of_the_crystal_below_deg": 0, "orientation": "the lower lead's"}, "the_conductor's_atoms_at_the_join_beyond_two_perfect_faces": -3}, "resistance": {"by_method": {"r²SCAN": {"specific_resistance_fOhm_m2": 1.22, "conductance_per_fOhm_m2": 0.4111, "perfect_crystal's_ballistic_conductance_per_fOhm_m2": 0.828, "percent_of_channels_reflected": 50.3, "change_in_the_resistance_on_every_other_k_point_percent": 0.4}, "PBEsol": {"specific_resistance_fOhm_m2": 1.14, "conductance_per_fOhm_m2": 0.4282, "perfect_crystal's_ballistic_conductance_per_fOhm_m2": 0.836, "percent_of_channels_reflected": 48.8, "change_in_the_resistance_on_every_other_k_point_percent": 1.2}, "LAK": {"specific_resistance_fOhm_m2": 1.31, "conductance_per_fOhm_m2": 0.3952, "perfect_crystal's_ballistic_conductance_per_fOhm_m2": 0.821, "percent_of_channels_reflected": 51.9, "change_in_the_resistance_on_every_other_k_point_percent": 0.0}}, "range_across_methods_as_percent_of_their_mean": 14.2, "what_it_adds_to_a_via_of_10_by_10_nm_in_r²SCAN_ohm": 12.2}, "adhesion": {"the weakest cut": {"work_of_separation_J_m2": {"r²SCAN": 1.59, "PBEsol": 1.84, "RPBE": 0.98}, "Cl_atoms_on_each_half": {"lower": 2, "upper": 0}, "outer_layers_of_each_relaxed_half_ending_at_its_face": {"lower": "5 Si / 4 Co / 3 Si / 1 Cl / 1 Cl", "upper": "5 Co / 5 Si / 5 Si / 5 Co / 5 Si"}, "work_functions_of_the_parted_faces_in_r²SCAN_eV": {"lower half": 5.27, "upper half": 5.16}}}, "the_last_work_in_two_codes_by_r²SCAN_on_the_relaxation's_k_points_J_m2": {"VASP": 1.6, "our DFT code": 1.59}, "other_low_forms": [{"r²SCAN_energy_over_the_given_form_J_m2": 0.026, "r²SCAN_specific_resistance_fOhm_m2": 1.42}, {"r²SCAN_energy_over_the_given_form_J_m2": 0.028, "r²SCAN_specific_resistance_fOhm_m2": 1.42}], "with_copper_for_comparison": {"Cu(111) | about 3 Cl atoms per nm² | Cu(111)": {"specific_resistance_fOhm_m2": {"r²SCAN": 0.393, "PBEsol": 0.374, "LAK": 0.411}, "work_of_separation_J_m2": {"r²SCAN": 1.85, "PBEsol": 2.05, "RPBE": 1.1}}}, "bonds_and_charges_in_r²SCAN": {"Cl": {"its_atoms": {"Cl": {"atoms": 2, "mean_bader_charge_e": -0.59}}, "their_neighbours": {"Cl-Si": {"shortest_A": 2.46, "within_2.56_A": {"for_each_atom": 0.5, "mean_A": 2.46}}, "Cl-Cl": {"shortest_A": 2.92}, "Cl-Co": {"shortest_A": 2.27, "within_2.78_A": {"for_each_atom": 3.0, "mean_A": 2.32}}}, "the_leads'_atoms_within_its_range_of_heights": {"Si": {"atoms": 4, "mean_bader_charge_e": 0.44}}, "the_leads'_atoms_that_it_touches_beyond_that_range": {"Co": {"atoms": 5, "mean_bader_charge_e": -0.66}, "Si": {"atoms": 1, "mean_bader_charge_e": 0.71}}}, "the leads' deeper relaxed planes": {"lower CoSi2": {"Si": {"atoms": 14, "mean_bader_charge_e": 0.55}, "Co": {"atoms": 5, "mean_bader_charge_e": -1.18}}, "upper CoSi2": {"Si": {"atoms": 15, "mean_bader_charge_e": 0.58}, "Co": {"atoms": 5, "mean_bader_charge_e": -1.17}}}, "net_bader_charge_e_per_nm2": {"Cl": -1.9}}, "notes": ["From the bottom up, the repeat's layers of atoms around the Cl are 5 Si / 5 Co / 5 Si / 5 Si / 4 Co + 4 Si + 1 Cl (over 0.9 Å) / 4 Si + 1 Cl / 5 Co / 5 Si / 5 Si / 5 Co, with 0.8, 0.7, 1.5, 1.2, 2.0, 0.7, 0.8, 1.5 and 0.8 Å between their mean heights. The plane there that the fewest bonds between the leads' atoms cross has 76% as many as in the lower crystal, counting a bond as fading from 2.37 to 2.65 Å.", "On parting, 1 Si of the leads moved by over 1 Å (up to 3.0), and the work includes whatever that rebuilding gains."], "structure": {"about": "The relaxed slab. Its first 30 atoms and its next 30 are perfect crystal, which the lower and the upper lead continue.", "cell_A": [[6.5102, 0.0, 0.0], [-3.2551, 9.3966, 0.0], [0.0, 0.0, 38.0]], "atoms_A": [["Si", 2.17, 7.517, 11.103], ["Si", 5.425, 1.879, 11.103], ["Si", -1.085, 5.638, 11.103], ["Si", 2.17, 0.0, 11.103], ["Si", 2.17, 3.759, 11.103], ["Co", 1.085, 5.638, 10.336], ["Co", 4.34, 0.0, 10.336], ["Co", 4.34, 3.759, 10.336], ["Co", -2.17, 7.517, 10.336], ["Co", 1.085, 1.879, 10.336], ["Si", 3.255, 5.638, 9.569], ["Si", 0.0, 0.0, 9.569], ["Si", 0.0, 3.759, 9.569], ["Si", 0.0, 7.517, 9.569], ["Si", 3.255, 1.879, 9.569], ["Si", 4.34, 0.0, 8.034], ["Si", 4.34, 3.759, 8.034], ["Si", -2.17, 7.517, 8.034], ["Si", 1.085, 1.879, 8.034], ["Si", 1.085, 5.638, 8.034], ["Co", 0.0, 7.517, 7.267], ["Co", 3.255, 1.879, 7.267], ["Co", 3.255, 5.638, 7.267], ["Co", 0.0, 0.0, 7.267], ["Co", 0.0, 3.759, 7.267], ["Si", 2.17, 7.517, 6.5], ["Si", 5.425, 1.879, 6.5], ["Si", -1.085, 5.638, 6.5], ["Si", 2.17, 0.0, 6.5], ["Si", 2.17, 3.759, 6.5], ["Si", -1.064, 9.24, 25.015], ["Si", 2.191, 3.602, 25.015], ["Si", 2.191, 7.361, 25.015], ["Si", 5.446, 1.723, 25.015], ["Si", -1.064, 5.481, 25.015], ["Co", 3.276, 9.24, 25.782], ["Co", 0.021, 3.602, 25.782], ["Co", 0.021, 7.361, 25.782], ["Co", 3.276, 1.723, 25.782], ["Co", 3.276, 5.481, 25.782], ["Si", 1.106, 1.723, 26.549], ["Si", 1.106, 5.481, 26.549], ["Si", 1.106, 9.24, 26.549], ["Si", 4.361, 3.602, 26.549], ["Si", -2.149, 7.361, 26.549], ["Si", 0.021, 7.361, 28.084], ["Si", 3.276, 1.723, 28.084], ["Si", 3.276, 5.481, 28.084], ["Si", 3.276, 9.24, 28.084], ["Si", 0.021, 3.602, 28.084], ["Co", -2.149, 7.361, 28.851], ["Co", 1.106, 1.723, 28.851], ["Co", 1.106, 5.481, 28.851], ["Co", 1.106, 9.24, 28.851], ["Co", 4.361, 3.602, 28.851], ["Si", -1.064, 9.24, 29.618], ["Si", 2.191, 3.602, 29.618], ["Si", 2.191, 7.361, 29.618], ["Si", 5.446, 1.723, 29.618], ["Si", -1.064, 5.481, 29.618], ["Si", 4.218, 3.684, 17.172], ["Si", -2.199, 7.503, 17.32], ["Si", 1.092, 9.351, 17.338], ["Co", 6.459, 0.027, 16.515], ["Co", 3.271, 5.636, 16.492], ["Co", -0.006, 3.714, 16.4], ["Co", -0.023, 7.56, 16.503], ["Si", 5.053, 1.829, 15.762], ["Si", -1.066, 5.626, 15.722], ["Si", -1.16, 9.189, 15.603], ["Si", 2.163, 3.955, 15.59], ["Si", 2.177, 7.536, 15.725], ["Si", 3.278, 5.679, 14.134], ["Si", 6.485, -0.006, 14.164], ["Si", -0.019, 3.777, 14.137], ["Si", 0.016, 7.49, 14.146], ["Si", 3.263, 1.88, 14.096], ["Co", 2.179, 3.741, 13.423], ["Co", 2.171, 7.525, 13.416], ["Co", 5.433, 1.882, 13.456], ["Co", -1.077, 5.642, 13.408], ["Co", 2.167, 0.03, 13.437], ["Si", 4.352, 3.763, 12.62], ["Si", -2.161, 7.537, 12.635], ["Si", 1.056, 1.884, 12.618], ["Si", 1.1, 5.63, 12.634], ["Si", 4.343, 0.0, 12.621], ["Si", 1.1, 5.706, 17.207], ["Si", -0.028, 7.343, 18.835], ["Si", 3.329, 1.725, 19.025], ["Si", 3.29, 5.515, 18.814], ["Si", 3.229, 9.257, 18.886], ["Co", 4.442, 3.608, 19.529], ["Co", -2.197, 7.394, 19.625], ["Co", 1.131, 1.756, 19.73], ["Co", 1.095, 5.428, 19.561], ["Co", 1.044, 9.2, 19.625], ["Si", -1.115, 5.588, 20.45], ["Si", -1.118, 9.255, 20.429], ["Si", 2.352, 3.65, 20.451], ["Si", 2.14, 7.321, 20.373], ["Si", 5.407, 1.62, 20.492], ["Si", 1.11, 1.725, 21.977], ["Si", 1.097, 5.463, 21.911], ["Si", 1.082, 9.218, 21.956], ["Si", 4.411, 3.603, 21.925], ["Si", -2.171, 7.368, 21.949], ["Co", 5.446, 1.712, 22.729], ["Co", -1.063, 5.48, 22.711], ["Co", -1.081, 9.239, 22.717], ["Co", 2.226, 3.604, 22.697], ["Co", 2.168, 7.338, 22.682], ["Si", 0.041, 3.602, 23.479], ["Si", 0.011, 7.357, 23.48], ["Si", 3.273, 1.713, 23.484], ["Si", 3.274, 5.489, 23.48], ["Si", 3.257, 9.216, 23.482], ["Cl", 1.387, 1.813, 16.814], ["Cl", 0.076, 3.537, 18.779]]}, "run_times": ["r²SCAN relaxation of a bulk crystal, in our DFT code (3 atoms): 5 s on 8 vCPUs (AMD EPYC).", "r²SCAN relaxation of the bulk crystals on their common plane lattice, in our DFT code (3 atoms): 11 s on 8 vCPUs (AMD EPYC).", "search for the stack's forms with the learned potentials PET-MAD-XS and PET-MAD, 10 runs (119 to 125 atoms): 1,356 to 4,812 s each on 16 vCPUs (AMD EPYC, Intel Xeon).", "r²SCAN relaxation of the stack, in our DFT code, 13 runs (119 to 128 atoms): 203 to 1,101 s each on 16 vCPUs (AMD EPYC, Intel Xeon).", "r²SCAN single point of a strained bulk crystal, in our DFT code (3 atoms): 13 s on 8 vCPUs (AMD EPYC).", "r²SCAN single point, in our DFT code, 3 runs (119 atoms): 51 to 59 s each on one H100.", "search for the weakest cut with the learned potentials PET-MAD-XS and PET-MAD, 2 runs (119 atoms): 247 to 333 s each on 16 vCPUs (AMD EPYC).", "r²SCAN relaxation of one of the parted halves, in our DFT code, 12 runs (58 to 61 atoms): 58 to 223 s each on 16 vCPUs (AMD EPYC, Intel Xeon).", "r²SCAN single point, in our DFT code, 2 runs (59 to 60 atoms): 1,377 to 1,482 s each on 16 vCPUs (Intel Xeon).", "PBEsol relaxation of a bulk crystal, in our DFT code (3 atoms): 8 s on 8 vCPUs (AMD EPYC).", "PBEsol single point, in our DFT code, 2 runs (59 to 60 atoms): 220 to 463 s each on 16 vCPUs (AMD EPYC, Intel Xeon).", "RPBE relaxation of a bulk crystal, in our DFT code (3 atoms): 11 s on 8 vCPUs (AMD EPYC).", "RPBE single point, in our DFT code, 2 runs (59 to 60 atoms): 234 to 261 s each on 16 vCPUs (AMD EPYC).", "PBEsol single point, in our DFT code (119 atoms): 425 s on 32 vCPUs (Intel Xeon).", "RPBE single point, in our DFT code (119 atoms): 666 s on 32 vCPUs (Intel Xeon).", "r²SCAN transmission in our DFT code, 3 runs (209 atoms): 67 to 75 s each on one H100.", "PBEsol transmission in our DFT code (209 atoms): 58 s on one H100.", "LAK transmission in our DFT code (209 atoms): 84 s on one H100."]}